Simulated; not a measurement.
{"formula": "YScO2S", "space_group": "P4mm", "property": "Seebeck coefficient against doping and temperature", "of": {"carriers": "electrons"}, "method": {"name": "Boltzmann equation at a constant relaxation time, on r²SCAN's bands with spin–orbit coupling", "program": "The DFT code and BoltzTraP2 26.3.1", "known_error": "In our only tests with gaps over 1 eV in r²SCAN, on three oxides and TiCoSb, whose gaps reach 2.2 eV, it fell short of all 14 measured coefficients, typically by a third."}, "notes": ["BoltzTraP2 interpolated the bands from 330 k-points that symmetry leaves distinct, and misses further points near the edges by about 1 meV.", "Each mass is that of one parabolic band with as many electrons and the same conductivity or Seebeck coefficient.", "The values without an axis are for grains of all orientations side by side.", "While one sign of carrier conducts, the coefficient depends on how the relaxation time changes with energy, and not on its length. The second set of values has scattering in proportion to the density of states, which in doped crystals missed measurements by more, nearly always falling short, and sometimes had the wrong sign.", "Doping only moves the Fermi level in the static crystal's bands, which is crude at 10²¹ per cm³. Phonon drag and polarons are left out, and whether the crystal can be so doped or so heated isn't calculated.", "The remaining notes are on the crystal's structure and ground state.", "The gap in r²SCAN is typically 20 to 30% too narrow, by our tests."], "caution": "Some of these results are doubtful; see the notes after them.", "structure": {"cell": {"a": 3.82, "c": 5.832}, "sites": [["Y", "1a", 0, 0, 0], ["Sc", "1b", 0.5, 0.5, 0.3408], ["O", "2c", 0.5, 0, 0.2156], ["S", "1b", 0.5, 0.5, 0.7695]], "relaxed_in": "r²SCAN", "starting_structure": "a calculated one from the Open Quantum Materials Database"}, "values": {"net_doping_per_cm3": [1e+18, 1e+19, 1e+20, 1e+21], "seebeck_coefficient_microvolt_per_K": {"300 K": [-540, -344, -161, -54], "600 K": [-644, -446, -255, -115], "900 K": [-720, -523, -329, -164]}, "seebeck_coefficient_with_scattering_by_density_of_states_microvolt_per_K": {"300 K": [-485, -290, -114, 3], "600 K": [-574, -376, -185, -24], "900 K": [-634, -436, -240, -66]}, "seebeck_coefficient_by_axis_microvolt_per_K": {"a": {"300 K": [-542, -346, -164, -60], "600 K": [-652, -454, -264, -128], "900 K": [-734, -537, -343, -180]}, "c": {"300 K": [-537, -341, -157, -41], "600 K": [-631, -433, -241, -88], "900 K": [-693, -495, -300, -128]}}, "conductivity_over_relaxation_time_1e18_per_ohm_m_s": {"300 K": [0.03, 0.3, 2.9, 22], "600 K": [0.026, 0.26, 2.5, 19], "900 K": [0.021, 0.21, 2.0, 16]}, "conductivity_over_relaxation_time_by_axis_1e18_per_ohm_m_s": {"a": {"300 K": [0.028, 0.28, 2.7, 22], "600 K": [0.025, 0.25, 2.4, 20], "900 K": [0.02, 0.2, 2.0, 17]}, "c": {"300 K": [0.036, 0.36, 3.4, 23], "600 K": [0.029, 0.29, 2.8, 19], "900 K": [0.021, 0.21, 2.0, 15]}}, "fermi_level_above_the_conduction_band_bottom_eV": {"300 K": [-0.1, -0.04, 0.04, 0.21], "600 K": [-0.26, -0.14, -0.01, 0.17], "900 K": [-0.45, -0.27, -0.09, 0.12]}, "conductivity_mass_in_electron_masses": {"300 K": [0.92, 0.93, 0.96, 1.3], "600 K": [1.1, 1.1, 1.1, 1.5], "900 K": [1.4, 1.4, 1.4, 1.7]}, "seebeck_mass_in_electron_masses": {"300 K": [1.4, 1.4, 1.5, 1.8], "600 K": [1.6, 1.6, 1.6, 2.1], "900 K": [1.9, 1.9, 2.0, 2.3]}, "highest_power_factor_over_relaxation_time_1e10_W_per_m_K2_s": {"300 K": 7.8, "600 K": 26, "900 K": 44}, "doping_at_that_power_factor_per_cm3": {"300 K": 1e+20, "600 K": 1e+21, "900 K": 1e+21}, "seebeck_coefficient_at_that_power_factor_microvolt_per_K": {"300 K": -138, "600 K": -115, "900 K": -164}, "gap_of_these_bands_eV": 3.57}, "ground_state": {"method": "r²SCAN", "program": "dft", "energy_above_hull_meV_per_atom": 38, "magnetic_order": "none"}, "notes_on_the_results": {"notes": ["The bands have a gap of 3.57 eV, against a gap of 3.61 eV without spin–orbit coupling.", "Within 0.3 eV of their bottom, the conduction bands have minima at R (2 valleys) and at a point near k = (0.35, 0.34, 0) (4 valleys, in one spin–orbit branch, 0.27 eV higher). Here k is in the reciprocal axes of the conventional cell. Valleys with a barrier of under 15 meV between them count as one. Where the coupling parts the spins, a valley that is named for a point may lie beside it.", "The highest power factor is sought among the dopings of 10¹⁷ to 10²¹ per cm³ that give the coefficient the carriers' own sign, and leave the Fermi level within 0.5 eV of the gap. At 600 and 900 K it is still rising at one of those limits."]}, "run_times": {"this_property": ["r²SCAN+SOC single point with band energies (5 atoms, 100 k-points, bands at 60 k-points): 30 s on 4 vCPUs (Intel Xeon).", "r²SCAN+SOC single point with band energies, 2 runs (5 atoms, 100 k-points): 7 s (bands at 126 k-points) and 10 s (bands at 184 k-points) on 16 vCPUs (Intel Xeon).", "BoltzTraP2, band interpolation and Boltzmann transport (5 atoms, 14 bands, 330 irreducible k-points): 10 s on 4 vCPUs (AMD EPYC).", "BoltzTraP2, band interpolation and search for valleys (5 atoms, 14 bands, 330 irreducible k-points): 4 s on 4 vCPUs (AMD EPYC).", "Together these used 7.5 vCPU-minutes."]}}